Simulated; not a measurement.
{"formula": "RbTiBr3", "space_group": "P-1", "property": "relaxed structure and formation energy", "method": {"name": "r²SCAN+U+rVV10 (U = 1.4 eV on Ti)", "program": "dft", "known_error": "On oxides and halides with a U in our tests, it missed measured formation enthalpies by 0.03 eV per atom and volumes by 2% on average. Its competing phases and elements may have used any of our builds. Put on one zero, their energies agreed within 0.13 meV per atom in nine of ten, but about one magnetic run in fifty ended in another state."}, "notes": ["DFT took every step of the relaxation. No distortion of lower symmetry was looked for, except any that an order of spins or orbitals brings, so the crystal may be unstable against one.", "The hull is built from a list of measured and predicted phases of these elements, in the same method. Most of those were relaxed by a learned potential and then loosely by DFT, which in a few left the potential's cell as it was.", "The energies of the metals with a U, and of O₂, F₂ and Cl₂, each have a shift that is fitted to measured formation enthalpies.", "A label such as Ti1 counts that element's sites, in the structure's order.", "The formation energy is relative to bcc Rb, Ti's fitted energy and solid Br₂.", "Its gap is called direct or indirect in the zone of the magnetic cell, which is twice as large as the crystal's primitive cell and folds its bands.", "In our tests on five chlorides and bromides, the gap in r²SCAN with a U was up to 1.5 eV too narrow.", "r²SCAN+U+rVV10 can choose the wrong magnetic order, or give one to a crystal that really has none.", "With a U, an order of the d orbitals can distort a crystal far more than it really does."], "caution": "Some of these results are doubtful; see the notes after them.", "structure": {"cell": {"a": 6.451, "b": 7.447, "c": 7.452, "alpha": 60.03, "beta": 84.05, "gamma": 85.25}, "sites": [["Rb", "2i", 0.2453, 0.3397, 0.3326], ["Ti", "1a", 0, 0, 0], ["Ti", "1d", 0.5, 0, 0], ["Br", "2i", 0.222, 0.8349, 0.3359], ["Br", "2i", 0.237, 0.3357, 0.8322], ["Br", "2i", 0.2905, 0.8312, 0.8318]], "relaxed_in": "r²SCAN+U+rVV10 (U = 1.4 eV on Ti)", "before_relaxation": {"source": "a calculated one from the Materials Project", "space_group": "P6_3/mmc", "cell": {"a": 7.512, "c": 6.458}, "sites": [["Rb", "2c", "1/3", "2/3", 0.25], ["Ti", "2a", 0, 0, 0], ["Br", "6h", 0.8348, 0.6696, 0.25]]}}, "values": {"formation_energy_eV_per_atom": -1.709, "energy_above_hull_meV_per_atom": 0, "band_gap_eV": 2.16, "gap_is_direct": false, "least_direct_gap_eV": 2.2, "density_g_per_cm3": 4.02, "volume_Å3_per_atom": 30.82, "magnetic_order": "antiferromagnetic", "kind_of_order_is_decided_in_this_method": true, "net_moment_μB_per_formula_unit": 0.0, "dimensions_of_bonding": 3, "is_polar": false, "nearest_neighbours_Å": {"Ti–Br": 2.68, "Rb–Br": 3.5}, "neighbours": {"Rb": "12 Br at 3.50 to 4.27 Å [RbBr₁₂ anticuboctahedron]", "Ti1": "6 Br (2 at 2.68, 2 at 2.70 and 2 at 2.71 Å) and 2 Ti at 3.23 Å [TiBr₆ octahedron]", "Ti2": "6 Br (2 at 2.68, 2 at 2.70 and 2 at 2.71 Å) and 2 Ti at 3.23 Å [TiBr₆ octahedron]", "Br1": "2 Ti at 2.68 and 2.71 Å (73° apart) and 4 Rb at 3.57 to 4.17 Å", "Br2": "2 Ti at 2.70 Å (73° apart) and 4 Rb at 3.69 to 4.00 Å", "Br3": "2 Ti at 2.68 and 2.71 Å (73° apart) and 4 Rb (3 at 3.50 to 3.77 and 1 at 4.27 Å)"}, "lowest_mixture_of_other_formulas": [{"formula": "TiBr2", "space_group": "P-3m1", "share_of_atoms": 0.6, "formation_energy_eV_per_atom": -1.465, "structure_is_from": "the Materials Project"}, {"formula": "RbBr", "space_group": "Pm-3m", "share_of_atoms": 0.4, "formation_energy_eV_per_atom": -1.985, "structure_is_from": "the Materials Project"}], "energy_above_that_mixture_meV_per_atom": -36}, "notes_on_the_results": {"notes": ["The crystal's relaxation began in space group P6_3/mmc with 10 atoms in the primitive cell, and didn't keep that symmetry.", "Through its 6 Br, each Ti shares faces with 2 Ti. That count leaves out Rb.", "The RbBr in the mixture lies 3 meV per atom below its usual form, which is in space group Fm-3m (COD 9009737).", "Another structure of this formula, one from the Materials Project in space group P6_3/mmc, lies 17 meV per atom above the crystal.", "Occupations of the d shells' natural orbitals, out of 1 for each spin, with U = 1.4 eV on Ti: Ti2, majority 0.99, 0.95, 0.16, 0.14, 0.05 and minority 0.14, 0.13, 0.07, 0.04 × 2; Ti1, majority 0.99, 0.95, 0.16, 0.14, 0.05 and minority 0.14, 0.13, 0.07, 0.04 × 2.", "The electrons with a U may settle in several states, and this is the lowest that a search found in this cell. The orbitals with a U have less symmetry than the starting structure, and the atoms were free to follow."]}, "run_times": {"relaxation_and_ground_state": ["r²SCAN+U+rVV10 single point, 3 runs (10 atoms, 36 k-points, spin-polarised): 21 s to 3.3 min each on 4 vCPUs (AMD EPYC), summing to 4.2 min.", "r²SCAN+U+rVV10 single point, 6 runs (20 atoms, spin-polarised): from 24 s (8 k-points, light settings) to 5.8 min (72 k-points) on 16 vCPUs (AMD EPYC), summing to 13 min.", "r²SCAN+U+rVV10 search for the lowest filling of the orbitals, 6 runs (10 atoms, spin-polarised, light settings): from 51 s (9 k-points) to 3.9 min (12 k-points) on 4 vCPUs (AMD EPYC), summing to 13 min.", "r²SCAN+U+rVV10 search for the lowest filling of the orbitals, 2 runs (20 atoms, 4 k-points, spin-polarised, light settings): 88 s to 1.7 min each on 16 vCPUs (AMD EPYC).", "r²SCAN+U+rVV10 single point, 27 runs: from 6 s (10 atoms, 24 k-points, light settings) to 43 s (20 atoms, 12 k-points, spin-polarised, light settings) on 4 vCPUs (AMD EPYC), summing to 7.2 min.", "r²SCAN+U+rVV10 single point, 20 runs (spin-polarised): from 7 s (10 atoms, 36 k-points) to 80 s (20 atoms, 72 k-points) on 16 vCPUs, summing to 6.3 min.", "r²SCAN+U+rVV10 relaxation, 13 runs (spin-polarised): from 6 s (10 atoms, 30 k-points, 2 steps) to 1.9 min (20 atoms, 72 k-points, 7 steps) on 16 vCPUs (AMD EPYC), summing to 6.4 min.", "r²SCAN+U+rVV10 relaxation, 2 runs (20 atoms, 18 k-points, spin-polarised): 21 min (11 steps) and 24 min (14 steps) on 16 vCPUs (AMD EPYC).", "r²SCAN+U+rVV10 single point with band energies, 2 runs (20 atoms, 72 k-points, spin-polarised): 49 s (bands at 67 k-points) and 67 s (bands at 70 k-points) on 16 vCPUs (AMD EPYC).", "Together these used 22 vCPU-hours."]}}